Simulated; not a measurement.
{"formula": "CrPt12Cu3", "space_group": "P4/mmm", "property": "orbital make-up of the electronic states", "method": {"name": "r²SCAN, with Löwdin's projections of the states", "program": "our DFT code", "known_error": "In our tests on 61 crystals, our DFT code and VASP agreed within 0.05 eV on a centre and 1 point on a share nine times in ten, but another choice of orbitals often changes a share by 10 to 60% of itself, and typically moves a centre by 0.1 eV, or by 0.3 for an early metal's d and 0.7 for a metal's p."}, "notes": ["Our DFT code projects the states on free atoms' orbitals, made orthogonal by Löwdin's method, and our own script averages over energy, so counts and shares are approximate.", "A shell's centre is the mean energy of the middle 80% of its filled states, over all its element's atoms, and its marks are the means around their 10% and 90% points. Its count includes its share of the bonds, so a formally empty shell has one too.", "Energies are from the Fermi level, and states are counted down to −12 eV, or −17 for Cr 3d. A shell may have gaps between its marks, so its centre is a mean and needn't be a level. Weight in a distant band can pull a mark far out, and the centre too.", "Densities of states are of both spins, and are converged to about 5%, except beside narrow peaks and in dips. Those at the Fermi level are averaged over about 0.1 eV, so beside a steep edge they take in its tail.", "The rest of the states lies in shells that aren't named, such as most elements' outer s, or in no orbital, as between the atoms. Most metals' empty p shells aren't projected on, so their neighbours' counts and shares take in part of that weight.", "These states are calculated without spin–orbit coupling, which would split Pt 5d.", "The remaining notes are on the crystal's structure and ground state.", "r²SCAN puts the magnetic metals Cr, Fe and Co too low in energy beside many of their compounds, so one that has been made can seem unstable, most of all where that element is among its competing phases.", "r²SCAN can give a metal moments that are too large, or that the real one lacks, and can choose the wrong order."], "structure": {"cell": {"a": 3.878, "c": 15.453}, "sites": [["Cr", "1a", 0, 0, 0], ["Pt", "1c", 0.5, 0.5, 0], ["Pt", "1d", 0.5, 0.5, 0.5], ["Pt", "2h", 0.5, 0.5, 0.251], ["Pt", "4i", 0, 0.5, 0.1258], ["Pt", "4i", 0, 0.5, 0.3756], ["Cu", "1b", 0, 0, 0.5], ["Cu", "2g", 0, 0, 0.2519]], "relaxed_in": "r²SCAN", "starting_structure": "a calculated one from the Alexandria database"}, "values": {"filled_shells": {"Cr 3d": {"electrons_per_atom": 4.9, "centre_eV": -2.28, "lower_mark_eV": -5.5, "upper_mark_eV": -0.4}, "Pt 5d": {"electrons_per_atom": 9.0, "centre_eV": -3.51, "lower_mark_eV": -6.1, "upper_mark_eV": -0.9}, "Cu 3d": {"electrons_per_atom": 9.7, "centre_eV": -2.33, "lower_mark_eV": -4.2, "upper_mark_eV": -0.9}}, "states_at_the_fermi_level_per_eV_per_atom": 0.91, "mean_states_per_eV_per_atom_in_ranges_from_the_fermi_level": {"−1.5 to 0 eV": 1.27, "−0.3 to 0 eV": 0.82, "0 to 0.3 eV": 0.92, "0 to 1.5 eV": 0.49}, "shares_at_the_fermi_level_percent": {"Pt 5d": 74, "Cr 3d": 9, "Cu 3d": 5, "the rest": 12}, "states_at_the_fermi_level_per_eV_per_atom_of_its_element": {"Cr 3d": 1.29, "Pt 5d": 0.9, "Cu 3d": 0.26}}, "ground_state": {"method": "r²SCAN", "program": "our DFT code", "energy_above_hull_meV_per_atom": 3, "magnetic_order": "antiferromagnetic"}, "notes_on_the_results": {"notes": ["Within 1.5 eV of the Fermi level the density of states, per eV and atom and averaged over about 0.1 eV, is highest (2.01) at −0.85 eV. Within 1.5 eV of the Fermi level it is lowest (0.12) at the upper end of that range."]}, "run_times": {"this_property": ["Our DFT code, r²SCAN single point with density of states (32 atoms, 7×7×7 k-mesh, 12×12×12 k-mesh for the density of states, spin-polarised): 3.3 min on 16 vCPUs (AMD EPYC)."]}}